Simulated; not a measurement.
{"formula": "RbHgMnCl5", "space_group": "C2/c", "property": "refractive index and optical absorption", "method": {"name": "r²SCAN+U+rVV10 by independent particles, moved to HSE06's gap, without excitons, local fields, phonons or spin–orbit coupling", "program": "dft", "known_error": "We have no test on magnets, and in our tests on 54 other crystals with direct gaps over 1.2 eV, it missed the refractive index measured below the gap by 3% on average."}, "notes": ["In a magnet one shift for all transitions is crude, and those within an ion's own shell, which colour many such crystals, are missing. If p, d or f levels of Hg form a band edge, spin–orbit coupling mixes them, which can brighten a weak or forbidden transition, though not one that parity forbids, and can shrink the spread between polarisations.", "The onsets share the error of HSE06's gap. We have no test on such magnets, and in our tests on 44 magnetic insulators of 3d metals HSE06 missed the measured gap by 0.7 eV on average.", "The remaining notes are on the crystal's structure and ground state.", "In our tests on five chlorides and bromides, the gap in r²SCAN with a U was up to 1.5 eV too narrow.", "r²SCAN+U+rVV10 can choose the wrong magnetic order, or give one to a crystal that really has none."], "structure": {"cell": {"a": 8.829, "b": 12.199, "c": 9.096, "beta": 110.92}, "sites": [["Rb", "4e", 0, 0.3538, 0.25], ["Hg", "4a", 0, 0, 0], ["Mn", "4e", 0, 0.6847, 0.25], ["Cl", "4e", 0, 0.0845, 0.25], ["Cl", "8f", 0.1213, 0.2046, 0.6102], ["Cl", "8f", 0.1809, 0.4265, 0.9518]], "relaxed_in": "r²SCAN+U+rVV10 (U = 1.7 eV on Mn)", "starting_structure": "a calculated one from the Alexandria database"}, "values": {"refractive_index_at_long_wavelengths": 1.8, "electronic_permittivity": 3.24, "refractive_index_at_589_nm": 1.85, "refractive_index_at_589_nm_by_polarisation": {"nearly perpendicular to the bc plane": 1.81, "along b": 1.85, "at 3° from c": 1.9}, "birefringence_at_long_wavelengths": 0.077, "birefringence_at_589_nm": 0.089, "abbe_number": 19, "onset_of_direct_absorption_at_1_per_μm_eV": 3.32, "onset_above_band_gap_eV": 0.28, "onset_of_direct_absorption_at_10_per_μm_eV": 3.82, "direct_absorption_at_589_nm_per_μm": 0, "efficiency_of_an_ideal_solar_cell_0.5_μm_thick_by_direct_absorption_percent": 2.0}, "ground_state": {"method": "r²SCAN+U+rVV10", "program": "dft", "energy_above_hull_meV_per_atom": 60, "magnetic_order": "antiferromagnetic"}, "notes_on_the_results": {"notes": ["Every transition is moved up by 0.79 eV, which makes the least direct gap 3.03 eV, as in HSE06. That is also its band gap.", "The transition across r²SCAN+U+rVV10's least direct gap is forbidden or nearly so: its Kane energy 2|p|²/m is under 0.01 eV. The first transition at that point whose mean Kane energy is 1 eV or more lies 2.72 eV higher.", "Some polarisation reaches 1 per μm at 3.29 eV, and at 3.45 eV all of them do, a spread of 0.16 eV. The first polarisation lies perpendicular to the bc plane and the last along b, 90° apart.", "Up to 10 eV, the mean ε₂, smoothed by 0.1 eV, has peaks of 1.0 at 3.9 eV, 1.5 at 4.8 eV, 2.5 at 6.9 eV and 3.2 at 9.1 eV.", "Sunlight (AM1.5G) offers 1.7 mA/cm² above the band gap of 3.03 eV, of which a film 500 nm thick on a mirror, with no reflection at its front, absorbs 0.8. With only the radiative loss of a perfect absorber with that gap, a film's efficiency would be 2.0%."]}, "run_times": {"this_property": ["HSE06 single point with band energies (32 atoms, 6 k-points, bands at 6 k-points, spin-polarised): 96 s on 32 vCPUs (Intel Xeon).", "r²SCAN+U+rVV10 single point with independent-particle optics (32 atoms, 48 k-points, 24-point k-mesh for the optics, 339 bands, k·p interpolation between the k-points, spin-polarised): 8.3 min on 16 vCPUs (Intel Xeon).", "r²SCAN+U+rVV10 single point with independent-particle optics (32 atoms, 48 k-points, 1 k-point for the optics, 79 empty bands, spin-polarised): 3.2 min on 16 vCPUs (Intel Xeon).", "Together these used 3.9 vCPU-hours."]}}